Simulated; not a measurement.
{"formula": "Sc8PTe3Se3", "space_group": "R-3m", "property": "relaxed structure and formation energy", "method": {"name": "r²SCAN", "program": "dft", "known_error": "On compounds other than oxides and halides in our tests, it missed measured formation enthalpies by 0.06 eV per atom and volumes by 1.6% on average. Its competing phases and elements may have used any of our builds. Put on one zero, their energies agreed within 0.13 meV per atom in nine of ten, but about one magnetic run in fifty ended in another state."}, "notes": ["A learned potential took the relaxation's first steps, and DFT finished it. No distortion of lower symmetry was looked for, except any that an order of spins or orbitals brings, so the crystal may be unstable against one.", "The values with spin–orbit coupling rest on a further run, with no atom moved. All the others leave it out.", "The hull is built from a list of measured and predicted phases of these elements, in the same method. Most of those were relaxed by a learned potential and then loosely by DFT, which in a few left the potential's cell as it was.", "In our tests the cohesive energies of 22 transition metals missed by 0.4 eV per atom on average, and a compound carries its elements' errors in proportion.", "The states at the Fermi level are averaged over about 0.1 eV.", "A label such as Sc1 counts that element's sites, in the structure's order.", "Our list of phases has no other structure of this formula, so none was compared."], "structure": {"cell": {"a": 7.859, "c": 19.826}, "sites": [["Sc", "6c", 0, 0, 0.2636], ["Sc", "18h", 0.1576, 0.8424, 0.0699], ["P", "3a", 0, 0, 0], ["Te", "9d", 0.5, 0, 0.5], ["Se", "9e", 0.5, 0, 0]], "relaxed_in": "r²SCAN", "before_relaxation": {"source": "a calculated one from the Alexandria database", "space_group": "R-3m", "cell": {"a": 7.877, "c": 19.875}, "sites": [["Sc", "6c", 0, 0, 0.2637], ["Sc", "18h", 0.1571, 0.8429, 0.0698], ["P", "3a", 0, 0, 0], ["Te", "9d", 0.5, 0, 0.5], ["Se", "9e", 0.5, 0, 0]]}}, "values": {"formation_energy_eV_per_atom": -1.447, "energy_above_hull_meV_per_atom": 93, "cohesive_energy_eV_per_atom": 4.78, "band_gap_eV": 0.0, "states_at_fermi_level_per_eV_per_atom": 0.43, "unenhanced_sommerfeld_coefficient_mJ_per_K2_per_mol_of_atoms": 1.0, "density_g_per_cm3": 4.75, "volume_Å3_per_atom": 23.57, "magnetic_order": "none", "formation_energy_with_spin_orbit_eV_per_atom": -1.442, "band_gap_with_spin_orbit_eV": 0.0, "states_at_fermi_level_with_spin_orbit_per_eV_per_atom": 0.43, "dimensions_of_bonding": 3, "is_polar": false, "nearest_neighbours_Å": {"Sc–P": 2.55, "Sc–Se": 2.66, "Sc–Te": 2.93}, "neighbours": {"Sc1": "3 Se at 2.66 Å, 3 Te at 2.97 Å and 3 Sc at 3.66 Å [ScSe₃Te₃ octahedron, angles 83 to 95°]", "Sc2": "1 P at 2.55 Å, 2 Se at 2.71 Å, 2 Te at 2.93 Å and 5 Sc (2 at 3.50, 1 at 3.66 and 2 at 3.72 Å) [ScPSe₂Te₂ square pyramid]", "P": "6 Sc at 2.55 Å", "Te": "6 Sc (4 at 2.93 and 2 at 2.97 Å)", "Se": "6 Sc (2 at 2.66 and 4 at 2.71 Å)"}, "lowest_mixture_of_other_formulas": [{"formula": "Sc2TeSe", "space_group": "P6_3/mmc", "share_of_atoms": 0.533, "formation_energy_eV_per_atom": -1.611, "structure_is_by_analogy": true}, {"formula": "Sc2PSe", "space_group": "P6_3/mmc", "share_of_atoms": 0.267, "formation_energy_eV_per_atom": -1.861, "structure_is_by_analogy": true}, {"formula": "Sc2Te", "space_group": "Pnma", "share_of_atoms": 0.2, "formation_energy_eV_per_atom": -0.924, "structure_is_from": "the Materials Project"}], "energy_above_that_mixture_meV_per_atom": 93}, "notes_on_the_results": {"notes": ["Through its 3 Te and 3 Se, Sc1 shares edges with 12 Sc, and corners with 6 Sc (Sc–Se/Te–Sc 180°). Through its 1 P, 2 Te and 2 Se, Sc2 shares edges with 8 Sc, and corners with 9 Sc (Sc–Se/Te/P–Sc 100 to 180°).", "The formation energy is relative to hcp Sc (ferromagnetic in r²SCAN, unlike the real metal; the moments lower that metal by about 40 meV per Sc atom), black P (measured enthalpies usually start from red P or else from white P, which lies higher), trigonal Te and trigonal Se.", "No lower state came from starting with parallel spins."]}, "run_times": {"relaxation_and_ground_state": ["The learned potential PET-MAD, first guess at the structure, which DFT may not use (15 atoms): 15 s on 4 vCPUs (AMD EPYC).", "r²SCAN single point, 4 runs (15 atoms): from 14 s (98 k-points, light settings) to 37 s (98 k-points, spin-polarised, light settings) on 4 vCPUs (Intel Xeon), summing to 1.7 min.", "r²SCAN single point (15 atoms, 320 k-points): 16 s on 16 vCPUs (Intel Xeon).", "r²SCAN relaxation (15 atoms, 5×5×5 k-mesh, 5 steps): 17 s on 16 vCPUs (Intel Xeon).", "r²SCAN single point with band energies (15 atoms, 5×5×5 k-mesh, bands at 90 k-points): 28 s on 16 vCPUs (Intel Xeon).", "r²SCAN single point with density of states (15 atoms, 4×4×4 k-mesh, 8×8×8 k-mesh for the density of states): 15 s on 16 vCPUs (Intel Xeon).", "r²SCAN+SOC single point with density of states (15 atoms, 4×4×4 k-mesh, 8×8×8 k-mesh for the density of states): 35 s on 16 vCPUs (AMD EPYC).", "Together these used 37 vCPU-minutes."]}}